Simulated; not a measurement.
{"formula": "C13H8Br3CuN2O", "space_group": "Pc", "property": "effective masses", "method": {"name": "r²SCAN+rVV10 without spin–orbit coupling or phonons, as the bare bands' conductivity masses, averaged over each edge's carriers at 300 K", "program": "The DFT code and BoltzTraP2 26.3.1"}, "notes": ["A carrier's mass is the harmonic mean over directions.", "The distance to the next band is the least at one k-point, among the states within 0.1 eV of the edge.", "A density-of-states mass gives the effective density of states at 300 K, and can lie under the conductivity mass where a band isn't parabolic.", "Values are capped at 50 mₑ. A heavier mass is only rough, and the interpolation's noise can make it far too light.", "Coordinates of k are in the reciprocal axes of the conventional cell.", "The remaining notes are on the crystal's structure and ground state.", "r²SCAN binds monovalent Cu in halides too weakly against divalent Cu and the metal, by 0.3 to 0.5 eV for each Cu atom in our tests against measurement. So it makes the real CuCl, CuBr and CuI unstable, and halides with less Cu too stable.", "r²SCAN+rVV10 puts Cu's and Ag's filled d levels too high, so such a compound's gap is typically 0.6 to 1.1 eV too narrow, and can close."], "caution": "Some of these results are doubtful; see the notes after them.", "structure": {"cell": {"a": 3.948, "b": 14.382, "c": 12.097, "beta": 102.14}, "sites": [["N", "2a", 0, 0.0359, 0], ["N", "2a", 0.0917, 0.3309, 0.3016], ["H", "2a", 0.1388, 0.4272, 0.5808], ["H", "2a", 0.4878, 0.3208, -0.0063], ["H", "2a", 0.5716, 0.3432, 0.7252], ["H", "2a", 0.5969, 0.4326, 0.464], ["H", "2a", 0.7632, 0.1588, 0.299], ["H", "2a", 0.8035, 0.4126, 0.9116], ["H", "2a", 0.876, 0.0411, 0.9184], ["H", "2a", 0.9824, 0.0247, 0.5406], ["Cu", "2a", 0.1579, 0.2551, 0.4352], ["C", "2a", 0.14, 0.4565, 0.1943], ["C", "2a", 0.2095, 0.1046, 0.0489], ["C", "2a", 0.2407, 0.4574, 0.6631], ["C", "2a", 0.2583, 0.4165, 0.3001], ["C", "2a", 0.2529, 0.1881, 0.9921], ["C", "2a", 0.401, 0.099, 0.1616], ["C", "2a", 0.4805, 0.4109, 0.7452], ["C", "2a", 0.467, 0.2585, 0.0416], ["C", "2a", 0.4984, 0.4633, 0.3817], ["C", "2a", 0.6084, 0.4502, 0.8517], ["C", "2a", 0.621, 0.1678, 0.2125], ["C", "2a", 0.6584, 0.2493, 0.1527], ["C", "2a", 0.8887, 0.3226, 0.2006], ["O", "2a", 0.9072, 0.3967, 0.1316], ["Br", "2a", 0.0097, 0.2035, 0.8405], ["Br", "2a", 0.3415, 0.01, 0.7432], ["Br", "2a", 0.7243, 0.2088, 0.5345]], "relaxed_in": "r²SCAN+rVV10", "starting_structure": "a measured one from the Crystallography Open Database"}, "values": {"electron_mass_mₑ": 4.8, "electron_masses_by_direction_mₑ": {"at 4° from a": 2.2, "at 4° from the normal to the ab plane": 6.0, "along b": "over 50"}, "electron_density_of_states_mass_mₑ": 3.9, "effective_density_of_conduction_states_at_300_K_per_cm3": 1.9e+20, "conduction_bottom_at": "zone-boundary point k = (0, 0.5, 0)", "distance_to_the_next_conduction_band_eV": 0.0, "hole_mass_mₑ": 6.9, "hole_masses_by_direction_mₑ": {"along a": 2.3, "normal to the ab plane": "over 50", "along b": "over 50"}, "hole_density_of_states_mass_mₑ": 8.8, "effective_density_of_valence_states_at_300_K_per_cm3": 6.5e+20, "valence_top_at": "Γ", "distance_to_the_next_valence_band_eV": 0.0}, "ground_state": {"method": "r²SCAN+rVV10", "program": "dft", "energy_above_hull_meV_per_atom": 287, "magnetic_order": "none"}, "notes_on_the_results": {"notes": ["Electrons, whose edge lies at the zone-boundary point k = (0, 0.5, 0): 2.24 mₑ at 4° from a, 5.99 at 4° from the normal to the ab plane and 62 along b, with a harmonic mean of 4.77. Their density-of-states mass, with all bands and valleys, is 3.87 mₑ. At the edge's own wavevector, the next band lies 0.12 eV higher. Among the states within 0.1 eV of the edge, that vertical distance falls to zero.", "The valence band comes within 0.02 eV of its top at the zone-boundary point k = (0, 0.5, 0) too.", "Holes, whose edge lies at Γ: 2.34 mₑ along a, 150 normal to the ab plane and 1300 along b, with a harmonic mean of 6.90. Their band comes within 0.02 eV of that edge at the zone-boundary point k = (0, 0.5, 0), where the gap counts as direct. Their density-of-states mass, with all bands and valleys, is 8.79 mₑ. At the edge's own wavevector, the next band lies 0.01 eV lower. Among the states within 0.1 eV of the edge, that vertical distance falls to zero.", "With spin–orbit coupling the valence top is at a point near k = (0.04, 0, −0.21), so the holes' masses may differ from these.", "The gap of these bands, 1.55 eV, is well under HSE06's with spin–orbit coupling, 2.59, so their edges may be other states than the real ones, or have other shapes."], "on_the_method": {"known_error": "We have no test on bands as narrow as its electrons' and holes', whose masses depend strongly on the functional, and whose real carriers often hop as small polarons."}}, "run_times": {"this_property": ["r²SCAN+rVV10 single point with band energies, 5 runs (56 atoms, 16 k-points): from 24 s (bands at 14 k-points) to 2.8 min (bands at 320 k-points) on 16 vCPUs (AMD EPYC), summing to 7.4 min.", "BoltzTraP2, band interpolation and Boltzmann transport (56 atoms, 6 bands, 148 irreducible k-points): 3 s on 4 vCPUs (AMD EPYC).", "Together these used 2.0 vCPU-hours."]}}